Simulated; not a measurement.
{"formula": "Al2SiO4F2", "space_group": "Pnma", "property": "Seebeck coefficient against doping and temperature", "of": {"carriers": "holes"}, "method": {"name": "Boltzmann equation at a constant relaxation time, on r²SCAN's bands with spin–orbit coupling", "program": "The DFT code and BoltzTraP2 26.3.1", "known_error": "In our only tests with gaps over 1 eV in r²SCAN, on three oxides and TiCoSb, whose gaps reach 2.2 eV, it fell short of all 14 measured coefficients, typically by a third. Our checks add no k-points between the lines that a note describes, so a value can occasionally be off by several times what they show, above all where many bands cross near an edge, as in a supercell."}, "notes": ["Each mass is that of one parabolic band with as many holes and the same conductivity or Seebeck coefficient.", "The values without an axis are for grains of all orientations side by side.", "While one sign of carrier conducts, the coefficient depends on how the relaxation time changes with energy, and not on its length. The second set of values has scattering in proportion to the density of states, which in doped crystals missed measurements by more, nearly always falling short, and sometimes had the wrong sign.", "Doping only moves the Fermi level in the static crystal's bands, which is crude at 10²¹ per cm³. Phonon drag and polarons are left out, and whether the crystal can be so doped or so heated isn't calculated.", "The remaining notes are on the crystal's structure and ground state.", "The gap in r²SCAN is typically 20 to 30% too narrow, by our tests."], "caution": "Some of these results are doubtful; see the notes after them.", "values": {"net_doping_per_cm3": [1e+18, 1e+19, 1e+20, 1e+21], "seebeck_coefficient_microvolt_per_K": {"300 K": [643, 445, 251, 91], "600 K": [730, 532, 335, 150], "900 K": [776, 578, 380, 188]}, "seebeck_coefficient_with_scattering_by_density_of_states_microvolt_per_K": {"300 K": [597, 400, 207, 52], "600 K": [678, 479, 283, 101], "900 K": [724, 526, 328, 138]}, "seebeck_coefficient_by_axis_microvolt_per_K": {"a": {"300 K": [659, 461, 266, 103], "600 K": [745, 546, 349, 160], "900 K": [784, 586, 387, 192]}, "b": {"300 K": [640, 442, 248, 79], "600 K": [714, 516, 319, 129], "900 K": [761, 562, 365, 174]}, "c": {"300 K": [635, 437, 243, 86], "600 K": [725, 527, 330, 149], "900 K": [775, 576, 379, 189]}}, "conductivity_over_relaxation_time_1e18_per_ohm_m_s": {"300 K": [0.0097, 0.097, 0.97, 9.1], "600 K": [0.0088, 0.088, 0.88, 8.1], "900 K": [0.0076, 0.076, 0.75, 7.0]}, "conductivity_over_relaxation_time_by_axis_1e18_per_ohm_m_s": {"a": {"300 K": [0.0085, 0.085, 0.87, 9.4], "600 K": [0.0088, 0.088, 0.88, 8.8], "900 K": [0.008, 0.08, 0.8, 7.6]}, "b": {"300 K": [0.0048, 0.048, 0.48, 4.2], "600 K": [0.004, 0.04, 0.4, 3.4], "900 K": [0.0032, 0.032, 0.32, 2.8]}, "c": {"300 K": [0.016, 0.16, 1.6, 14], "600 K": [0.014, 0.14, 1.3, 12], "900 K": [0.012, 0.12, 1.1, 10]}}, "fermi_level_below_the_valence_band_top_eV": {"300 K": [-0.13, -0.07, 0.0, 0.1], "600 K": [-0.32, -0.2, -0.07, 0.08], "900 K": [-0.53, -0.35, -0.17, 0.04]}, "conductivity_mass_in_electron_masses": {"300 K": [2.9, 2.9, 2.9, 3.1], "600 K": [3.2, 3.2, 3.2, 3.5], "900 K": [3.7, 3.7, 3.7, 4.0]}, "seebeck_mass_in_electron_masses": {"300 K": [3.2, 3.2, 3.2, 3.2], "600 K": [3.1, 3.1, 3.1, 3.1], "900 K": [3.0, 3.0, 3.0, 2.9]}, "highest_power_factor_over_relaxation_time_1e10_W_per_m_K2_s": {"300 K": 8.1, "600 K": 18, "900 K": 25}, "doping_at_that_power_factor_per_cm3": {"300 K": 4e+20, "600 K": 9e+20, "900 K": 1e+21}, "seebeck_coefficient_at_that_power_factor_microvolt_per_K": {"300 K": 138, "600 K": 162, "900 K": 188}, "gap_of_these_bands_eV": 6.93}, "structure": {"cell": {"a": 8.796, "b": 8.392, "c": 4.652}, "sites": [["Al", "8d", 0.1306, 0.0829, 0.0966], ["Si", "4c", 0.4402, 0.25, 0.8976], ["O", "4c", 0.0317, 0.25, 0.296], ["O", "4c", 0.2559, 0.25, 0.9578], ["O", "8d", 0.0108, 0.5922, 0.2107], ["F", "8d", 0.2476, 0.5569, 0.9023]], "relaxed_in": "r²SCAN", "starting_structure": "a measured one from the Crystallography Open Database"}, "ground_state": {"method": "r²SCAN", "program": "dft", "energy_above_hull_meV_per_atom": 0, "magnetic_order": "none"}, "notes_on_the_results": {"notes": ["The bands have a gap of 6.93 eV, against a gap of 6.93 eV without spin–orbit coupling.", "Within 0.3 eV of their top, the valence bands have maxima at Γ (one valley), at the zone-boundary point k = (0, 0.5, 0) (one valley, 0.09 eV lower) and at the zone-boundary point k = (0.5, 0.5, 0) (one valley, 0.26 eV lower). Here k is in the reciprocal axes of the conventional cell. Valleys with a barrier of under 15 meV between them count as one. Where two bands cross, the interpolation can make the crossing look like a valley.", "The sums count the calculated bands' states within 1.2 eV of the band edges, with BoltzTraP2's limit on the Fermi function's argument (fd._FD_XMAX) set to 60. For the second set, our script finds the mean squared velocity at each energy in bins of 0.005 meV, on up to eight randomly shifted k-meshes.", "BoltzTraP2 interpolated the bands from 274 k-points that symmetry leaves distinct, and misses further points near the edges by about 1 meV. The crystal's lattice planes lie up to 8.8 Å apart, so each k-point near a band edge was put on a line of 12 across the zone, at right angles to those planes. As a check, the sums were repeated with lines of half as many, and with a Fourier series that is smoother from one line to the next, each time with other random shifts. That changes the given tables of Seebeck coefficients and conductivities by 5% or less, with a coefficient's size taken as at least 86 μV/K and at most 500.", "The highest power factor is sought among the dopings of 10¹⁷ to 10²¹ per cm³ that give the coefficient the carriers' own sign, and leave the Fermi level within 0.5 eV of the gap. At 900 K it is still rising at one of those limits."]}, "run_times": {"this_property": ["r²SCAN+SOC single point with band energies, 4 runs (36 atoms, 45 k-points): from 32 s (bands at 28 k-points) to 5.7 min (bands at 173 k-points) on 16 vCPUs, summing to 8.2 min.", "BoltzTraP2, band interpolation and Boltzmann transport, 3 runs (36 atoms, 14 bands): from 23 s (274 irreducible k-points) to 30 s (190 irreducible k-points) on 4 vCPUs (AMD EPYC), summing to 81 s.", "BoltzTraP2, band interpolation and search for valleys (36 atoms, 14 bands, 107 irreducible k-points): 3 s on 4 vCPUs (AMD EPYC).", "Together these used 2.3 vCPU-hours."]}}